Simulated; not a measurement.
{"formula": "Cs2Zn3RhF12", "space_group": "R-3m", "property": "plasma frequency and Fermi velocity", "method": {"name": "r²SCAN", "program": "The DFT code and BoltzTraP2 26.3.1", "known_error": "In our tests on 28 metals, its plasma frequencies missed the measured ones by 13% in the median and were mostly too high, most of all in the magnets Fe and FeSn, at 1.7 and 2.6 times the measured."}, "notes": ["BoltzTraP2 interpolated the bands from 533 irreducible k-points. The sums over the Fermi surface are at 300 K, without spin–orbit coupling, averaged over magnetic domains. The plasma frequency is Drude's, unscreened. All electrons are taken to have one mean free path λ, which isn't calculated. Correlations that make electrons heavier are left out.", "These are the figures of the magnetic order that is given, and can change much with that order.", "The remaining notes are on the crystal's structure and ground state.", "Without a U, r²SCAN can turn an insulating oxide or halide with moments into a metal.", "r²SCAN can give a metal moments that are too large, or that the real one lacks, and can choose the wrong order."], "caution": "The crystal's structure or ground state is in some doubt; see the notes after the results.", "structure": {"cell": {"a": 7.298, "c": 18.735}, "sites": [["Cs", "6c", 0, 0, 0.3883], ["Zn", "9d", 0.5, 0, 0.5], ["Rh", "3a", 0, 0, 0], ["F", "18h", 0.1277, 0.8723, 0.944], ["F", "18h", 0.1303, 0.8697, 0.1886]], "relaxed_in": "r²SCAN", "starting_structure": "a calculated one from the Alexandria database"}, "values": {"plasma_frequency_eV": 0.62, "rms_fermi_velocity_1e5_m_per_s": 0.88, "resistivity_times_mean_free_path_1e-16_ohm_m2": 152, "lowest_plasma_frequency_eV": 0.23, "highest_plasma_frequency_eV": 0.74, "resistivity_times_mean_free_path_along_best_axis_1e-16_ohm_m2": 118, "resistivity_times_mean_free_path_along_worst_axis_1e-16_ohm_m2": 350, "spin_polarisation_of_current_percent": -21}, "ground_state": {"method": "r²SCAN", "program": "dft", "energy_above_hull_meV_per_atom": 29, "magnetic_order": "ferromagnetic", "kind_of_order_is_decided_in_this_method": false}, "notes_on_the_results": {"notes": ["The plasma frequency is 0.74 eV in the ab plane and 0.23 along c, with a root mean square of 0.62.", "The resistivity times λ is 118 × 10⁻¹⁶ Ω m² in the ab plane and 350 along c, with a harmonic mean of 152.", "The mean plasma frequency is 0.39 eV for the majority spin and 0.48 eV for the minority spin, which add in squares. In these sums the two spins have 0.05 and 0.25 states per eV and atom, with root-mean-square velocities of 1.39 and 0.75 × 10⁵ m/s. With one relaxation time, the current's spin polarisation is 21%, in favour of the minority spin.", "The remaining notes are on the crystal's structure and ground state.", "The magnetic order is undecided, since the lowest states are too close to rank with confidence. The spins lie 7.3 Å or more apart and hardly couple, so they would be paramagnetic at all but the lowest temperatures.", "A distortion to a lower symmetry strains the crystal by up to 0.3% and shifts atoms by up to 0.04 Å, which is averaged out in the structure that is given.", "The ground state's Fermi level lies about 0.1 eV below a gap of about 2.3 eV, with 1 hole between them for every 18 atoms.", "The ground state leaves out spin–orbit coupling, which is strong on Rh, and can change or remove the moments, and with them the order and any gap."]}, "run_times": {"this_property": ["r²SCAN single point with band energies, 6 runs (18 atoms, 300 k-points, spin-polarised): from 46 s (bands at 82 k-points) to 1.9 min (bands at 266 k-points) on 16 vCPUs (Intel Xeon), summing to 7.8 min.", "BoltzTraP2, band interpolation and Boltzmann transport, 3 runs (18 atoms, 5 bands): from 3 s (82 irreducible k-points) to 3 s (533 irreducible k-points) on 4 vCPUs (Intel Xeon), summing to 9 s.", "Together these used 2.1 vCPU-hours."]}}